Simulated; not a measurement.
{"step": "SiBr* → Br* + Si*", "face": "tetragonal WSi₂(112)", "about": "Part of a network of reactions for the thermal atomic layer deposition of WSi2 on itself. The slab was cut from the crystal at rev-vdW-DF2's lattice (a = 3.226, c = 7.858 Å), and is 8.4 Å thick, with its lowest 57% of atoms held and Si outermost. In rev-vdW-DF2 it had the lowest surface energy of 19 endings of 9 low-index faces that aren't polar, each in its smallest cell, at chemical potentials midway between those of the film's equilibria with its two neighbouring solids. In rev-vdW-DF2's tests of this slab with Cl, CO and an adatom, a finer k-mesh than the energies' moved an energy of adsorption by up to 0.005 eV (0.3%), a wider cell (where the site was the same) by 0.04 eV (2.4%), and more held layers by 0.09 eV (5.5%), where the percentages are of those energies' mean size. Its outer atoms shift off their symmetric places, in patterns that lie within 0.02 eV a cell of one another. The film is taken to be this form of the crystal, though it may grow in another, or be amorphous.", "method": "Plane-wave PAW DFT in our DFT code. rev-vdW-DF2 made the structures and vibrations, from starts that learned potentials proposed, and r²SCAN+rVV10, optB88-vdW and RPBE are single points on those structures. optB88-vdW is close kin to rev-vdW-DF2, so their agreement shows little, and RPBE has no dispersion, so it binds large fragments too weakly. A star marks what is adsorbed. Each fragment is alone in its cell on a clean face, where a film that grows is crowded and rough. Energies are electronic, with no zero-point energy unless they say so. The slab is W24Si60, with its lowest 48 atoms held, in a cell of 1.24 nm² by 25 Å, with a dipole correction. Its k-mesh is 2×2 shifted for structures and 3×3 for energies, which are extrapolated from a Gaussian smearing of 0.2 eV. Each energy had a search for lower electronic states. rev-vdW-DF2's also tested for a magnet, and the other methods have spin only where it found one. Wavenumbers are with the slab held still, so by the reduced mass the stretch of a bond to one of its atoms is too low, by up to about half where that atom is much the lighter. Reactants and products are each at their lowest found, and apart, from runs that aren't among those timed here. Atoms count as bonded within 1.22 times the sum of their covalent radii plus 0.1 Å, and hollows of different stacking aren't told apart.", "search": "The learned potential PET-MAD began 18 scans and 40 guesses with the bonds half made, and refined the lowest, which it also tried at 24 other places. Another learned potential climbed from 32 copies of the lowest tops. DFT tried 3 of the lowest paths, and a lower one may exist. Moves between sites and conformers are taken to be faster than the step. One calculator jumped between all these structures, which is the likely cause of any warning on its trajectory's energy.", "known_errors": ["Against 15 barriers of small molecules on Ru, Rh, Ir and NiAl, derived from measurements (three are those of functionals that match molecular beams, one of them RPBE), the mean absolute error was 0.41 eV (46% of the mean size) in rev-vdW-DF2, 0.50 (55%) in r²SCAN+rVV10, 0.35 (39%) in optB88-vdW and 0.16 (18%) in RPBE. On average rev-vdW-DF2 put the 7 from the gas 0.56 eV (77%) too low, the 5 splittings on the surface 0.29 eV (31%) too low and the 3 recombinations 0.28 eV (22%) too high. In rev-vdW-DF2, 29 differences between them of over 0.2 eV (0.87 on average) were 58% off, and 86% had the right sign. So rev-vdW-DF2 missed our pass mark (0.2 eV and 25%, with differences under 50% off and 85% right in sign). RPBE met it. Trends between faces are barely tested. No measured case had a halogen, a precursor or a large ligand, or was on Mo or a silicide.", "A random 162 steps were searched again on PET-MAD alone, about three times as hard and from another seed. In rev-vdW-DF2 its top was over 0.1 eV lower (about 14% of a typical barrier) in 24, and that much higher in 11. Only 10 of the lower ones were converged saddles that lead to the products, and those were at most 0.5 eV lower.", "As a test of the program alone, VASP made r²SCAN+rVV10 single points on the same structures for 1099 steps of smaller fragments without spin. Its barriers differed from our DFT code's by a mean 0.004 eV (0.6% of their mean size), and by at most 0.03."], "outcome": "The top is a saddle that was converged on DFT's forces, with a negative curvature along its mode. DFT relaxations from its two sides gave the structures before and after it. Those could stop at 0.05 eV/Å, so either may be a shelf and no true minimum.", "top_above_the_reactants_eV": {"rev-vdW-DF2": 0.18, "r²SCAN+rVV10": 0.23, "optB88-vdW": 0.2, "RPBE": 0.24, "range": "0.06 eV, 28% of their mean size (0.05 eV without RPBE)"}, "reaction_energy_eV": {"rev-vdW-DF2": -0.56, "r²SCAN+rVV10": -0.54, "optB88-vdW": -0.5, "RPBE": -0.58, "range": "0.08 eV, 15% of their mean size (0.06 eV without RPBE)", "signs": "agree"}, "rates": {"about": "By transition-state theory, at kT/h over the highest in free energy of the top and the two sides, with no tunnelling, diffusion or count of equivalent paths. Where two fragments meet, a constant is per site, and is to be multiplied by both coverages. The adsorbate's atoms vibrate harmonically on a rigid slab, with imaginary modes and those under 50 cm⁻¹ raised to that, which understates the entropy of what is loosely bound.", "°C": [200, 300, 400], "forward": {"rev-vdW-DF2_zero_point_change_to_the_top_eV": -0.01, "rev-vdW-DF2_prefactor_over_the_top_at_300_°C_per_s": "2.0e+12", "log10_rate_constant_per_s": {"rev-vdW-DF2": [10.5, 10.9, 11.1], "r²SCAN+rVV10": [10.0, 10.4, 10.7], "optB88-vdW": [10.3, 10.7, 10.9], "RPBE": [9.9, 10.4, 10.7], "range": [0.6, 0.5, 0.4], "range_without_RPBE": [0.5, 0.5, 0.4]}}, "backward": {"rev-vdW-DF2_zero_point_change_to_the_top_eV": 0.01, "rev-vdW-DF2_prefactor_over_the_top_at_300_°C_per_s": "8.8e+11", "log10_rate_constant_per_s": {"rev-vdW-DF2": [3.9, 5.3, 6.3], "r²SCAN+rVV10": [3.7, 5.1, 6.1], "optB88-vdW": [4.4, 5.7, 6.6], "RPBE": [3.2, 4.7, 5.8], "range": [1.2, 1.0, 0.8], "range_without_RPBE": [0.7, 0.6, 0.5]}}}, "in_rev-vdW-DF2": {"apart": {"SiBr*": "Si to 2 Si and 1 W", "Br*": "Br to 1 Si", "Si*": "Si to 4 Si and 1 W"}, "along_the_path": {"before": {"eV_against_the_top_on_the_structures_mesh": -0.19, "parting_Si1–Br2_Å": 2.25, "bonded": "Si to 2 Si and 1 W"}, "top": {"eV_against_the_top_on_the_structures_mesh": 0.0, "parting_Si1–Br2_Å": 2.41, "bonded": "Si to 2 Si and 1 W"}, "after": {"eV_against_the_top_on_the_structures_mesh": -0.71, "parting_Si1–Br2_Å": 3.5, "bonded": "Si to 2 Si and 1 W; Br to 1 Si"}}, "at_the_top": {"bonds_to_the_slab_Å": {"Si1–Si(s)": [2.31, 2.35], "Si1–W(s)": [2.53]}, "own_bonds_Å": {"Si1–Br2": 2.41}, "bader_charge_e": -0.19, "bader_charges_e": {"Si1": 0.34, "Br2": -0.53}, "work_function_eV": {"clean": 4.63, "with_it": 4.73}, "d_band_centre_of_the_bonded_atoms_when_clean_eV": -0.31, "largest_move_of_a_slab_atom_Å": 0.55, "wavenumbers_cm-1": "53i 34 115 202 304 372", "structure_Å": "Si1 0.00 0.00 1.09; Br2 -1.49 -1.13 2.61; W(s) 0.08 -1.04 -1.21; Si(s) -0.90 1.50 -0.41; Si(s) 2.12 0.38 0.15"}}, "run_times": ["a search for a fragment's poses with the learned potential PET-MAD (86 atoms): 122 s on 16 vCPUs (AMD EPYC).", "a search for a step's saddles with the learned potential PET-MAD (86 atoms): 547 s on 16 vCPUs (Intel Xeon).", "rev-vdW-DF2 search for a saddle and its ends in our DFT code, with the learned potential PET-MAD choosing the steps, 2 runs (86 atoms): 384 to 460 s each on 16 vCPUs (AMD EPYC).", "rev-vdW-DF2 relaxation of a slab in our DFT code (84 atoms): 26 s on 16 vCPUs (AMD EPYC).", "rev-vdW-DF2 single point on a slab in our DFT code, with a search for lower electronic states, 3 runs (84 to 86 atoms): 16 to 170 s each on 16 vCPUs (AMD EPYC).", "r²SCAN+rVV10 single point on a slab in our DFT code, with a search for lower electronic states, 2 runs (84 to 86 atoms): 82 to 94 s each on 16 vCPUs (AMD EPYC).", "optB88-vdW single point on a slab in our DFT code, with a search for lower electronic states, 2 runs (84 to 86 atoms): 29 s each on 16 vCPUs (AMD EPYC).", "RPBE single point on a slab in our DFT code, with a search for lower electronic states, 2 runs (84 to 86 atoms): 19 to 23 s each on 16 vCPUs (AMD EPYC).", "searches for saddles and their ends with a learned potential, and not DFT (86 atoms): 23 s on one shared H100.", "rev-vdW-DF2 force constants of an adsorbate by finite differences in our DFT code (86 atoms): 107 s on 16 vCPUs (AMD EPYC)."]}